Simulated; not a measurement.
{"formula": "LaPtSn3", "space_group": "Cmmm", "property": "electric field gradients and quadrupole couplings", "method": {"name": "r²SCAN", "program": "dft", "known_error": "These runs use's own PAW data, which differ from the ground state's."}, "notes": ["The gradients are for atoms at rest. Vzz is the tensor's principal value of largest size. A coupling is the size of eQVzz/h, for the isotope's tabulated quadrupole moment Q (Stone, IAEA, INDC(NDS)-0833, 2021). A site's number counts its element's sites in the structure's order.", "Spin–orbit coupling is left out, which can move the gradients at and beside Pt and Sn. In our tests it moved some heavy elements' by next to nothing, and Bi's in Bi₂Se₃ by over half.", "We haven't compared a gradient at Pt with measurement, so the known error doesn't cover it.", "The remaining notes are on the crystal's structure and ground state.", "r²SCAN puts grey tin, the reference for Sn, about 0.1 eV per atom too far below white tin, the metal (against the real difference in Mehl et al., arXiv:2010.07168). So a metal's formation energy can be about 0.1 eV too high for each Sn atom, as our fit to measured intermetallics also finds, with a wide scatter. That changes its energy above the hull only where elemental Sn is a competing phase."], "caution": "Some of these results are doubtful; see the notes after them.", "values": {"sites": {"La": {"Vzz_1e21_V_per_m2": -2.61, "asymmetry": 0.95, "isotope": "139La", "quadrupole_coupling_size_MHz": 13.0, "highest_NQR_line_MHz": 2.52}, "Pt": {"Vzz_1e21_V_per_m2": -6.85, "asymmetry": 0.34, "Vzz_axis": "along b (towards a neighbouring Sn)"}, "Sn1": {"Vzz_1e21_V_per_m2": 14.6, "asymmetry": 0.34}, "Sn2": {"Vzz_1e21_V_per_m2": 13.1, "asymmetry": 0.38}, "Sn3": {"Vzz_1e21_V_per_m2": 13.2, "asymmetry": 0.11}}}, "structure": {"cell": {"a": 4.624, "b": 24.687, "c": 4.561}, "sites": [["La", "4i", 0, 0.1672, 0], ["Pt", "4j", 0, 0.3867, 0.5], ["Sn", "4i", 0, 0.4424, 0], ["Sn", "4j", 0, 0.0579, 0.5], ["Sn", "4j", 0, 0.282, 0.5]], "relaxed_in": "r²SCAN", "starting_structure": "a calculated one from the Alexandria database"}, "ground_state": {"method": "r²SCAN", "program": "dft", "energy_above_hull_meV_per_atom": 11, "magnetic_order": "none"}, "notes_on_the_results": {"notes": ["By Löwdin's projections in the DFT code, Pt's d orbitals hold 9.08 electrons, and dxy + dx²−y² − (dxz + dyz)/2 − dz² is −0.06, with z along the axis of Vzz. These counts move charge from anions to cations, so they compare only between sites with like neighbours, and to about 0.03 electron. A positive imbalance makes Vzz more positive, but uneven p orbitals, which aren't counted, often outweigh it.", "The gradient at Pt is what is left of large parts that cancel.", "At La, Sn1, Sn2 and Sn3, a coarser mesh of k-points may change the gradient by up to a quarter, or by 0.04 × 10²¹ V/m² where it is small.", "Where the asymmetry is near 1, Vzz's sign and axis say little."]}, "run_times": {"this_property": ["r²SCAN single point with electric field gradients (10 atoms, 1,620 k-points): 3.4 min on 4 vCPUs (Intel Xeon).", "r²SCAN single point with electric field gradients on a coarser k-mesh as a check (10 atoms, 720 k-points): 1.8 min on 4 vCPUs (Intel Xeon).", "r²SCAN single point (10 atoms, 336 k-points): 60 s on 4 vCPUs (AMD EPYC).", "Together these used 25 vCPU-minutes."]}}